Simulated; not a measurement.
{"formula": "C8H8O6Zn", "space_group": "C2/c", "property": "band gap", "method": {"name": "HSE06, without phonons or spin–orbit coupling, but for the values that name the coupling", "program": "dft"}, "notes": ["Coordinates of k are in the reciprocal axes of the conventional cell."], "structure": {"cell": {"a": 14.663, "b": 4.924, "c": 12.029, "beta": 103.43}, "sites": [["Zn", "4e", 0, 0.0371, 0.25], ["H", "8f", 0.0578, 0.2427, 0.5846], ["H", "8f", 0.0807, 0.4061, 0.7047], ["H", "8f", 0.1103, 0.3222, 0.0785], ["H", "8f", 0.2323, -0.0036, 0.1718], ["C", "8f", 0.1105, 0.3597, 0.3955], ["C", "8f", 0.1726, 0.2951, 0.0462], ["C", "8f", 0.1822, 0.4376, 0.9492], ["C", "8f", 0.2403, 0.1093, 0.0973], ["O", "8f", 0.0575, 0.2349, 0.6672], ["O", "8f", 0.0562, 0.2512, 0.4485], ["O", "8f", 0.1059, 0.2991, 0.2903]], "relaxed_in": "r²SCAN+rVV10", "starting_structure": "a measured one from the Crystallography Open Database"}, "values": {"band_gap_eV": 4.5, "gap_type": "direct", "valence_top_at": "zone-boundary point k = (0.5, 0.5, −0.5)", "conduction_bottom_at": "zone-boundary point k = (0.5, 0.5, −0.5)", "least_direct_gap_eV": 4.5, "band_gap_with_spin_orbit_eV": 4.5}, "ground_state": {"method": "r²SCAN+rVV10", "program": "dft", "energy_above_hull_meV_per_atom": 126, "band_gap_eV": 3.7, "magnetic_order": "none"}, "notes_on_the_results": {"notes": ["Spin–orbit coupling doesn't change the gap in r²SCAN on this structure, and so is taken not to change HSE06's."], "on_the_method": {"known_error": "In our tests on crystals other than halides to which it gave 4 to 6 eV, HSE06 missed 14 measured band gaps by 0.4 eV on average, nearly always too narrow, and 28 edges of absorption by as much, either way."}}, "run_times": {"this_property": ["HSE06 single point with band energies (46 atoms, 16 k-points, bands at 4 k-points): 36 s on 16 vCPUs (AMD EPYC).", "r²SCAN single point (46 atoms, 24 k-points): 11 s on 4 vCPUs (AMD EPYC).", "r²SCAN single point (46 atoms, 108 k-points): 14 s on 16 vCPUs (AMD EPYC).", "r²SCAN single point with band energies, 2 runs (46 atoms, 24 k-points): 11 s (bands at 24 k-points) and 12 s (bands at 63 k-points) on 16 vCPUs (AMD EPYC).", "r²SCAN+SOC single point with band energies (46 atoms, 24 k-points, with a search for the band edges over many further k-points): 34 s on 16 vCPUs (AMD EPYC).", "Together these used 29 vCPU-minutes.", "Of these, the runs added for a study of the band edges with spin–orbit coupling (methods run: r²SCAN, r²SCAN+SOC) used 20 vCPU-minutes.", "A calculation may also rest on runs that weren't added for it."]}}